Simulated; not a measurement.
{"formula": "Ba7In13", "space_group": "P-3m1", "property": "electric field gradients and quadrupole couplings", "method": {"name": "r²SCAN", "program": "dft", "known_error": "In our tests on 74 crystals, 83 quadrupole couplings of various elements lay typically 10% from the measured ones, and within 25% four times in five, though small ones can be far off."}, "notes": ["The gradients are for atoms at rest. Vzz is the tensor's principal value of largest size. A coupling is the size of eQVzz/h, for the isotope's tabulated quadrupole moment Q (Stone, IAEA, INDC(NDS)-0833, 2021). A site's number counts its element's sites in the structure's order.", "Spin–orbit coupling is left out, which can move the gradients at and beside In. In our tests it moved some heavy elements' by next to nothing, and Bi's in Bi₂Se₃ by over half."], "caution": "Some of these results are doubtful; see the notes after them.", "values": {"sites": {"Ba1": {"Vzz_1e21_V_per_m2": -1.67, "asymmetry": 0.0, "isotope": "137Ba", "quadrupole_coupling_size_MHz": 9.52, "highest_NQR_line_MHz": 4.76}, "Ba2": {"Vzz_1e21_V_per_m2": 0.77, "asymmetry": 0.0, "isotope": "137Ba", "quadrupole_coupling_size_MHz": 4.37, "highest_NQR_line_MHz": 2.18}, "Ba3": {"Vzz_1e21_V_per_m2": 3.57, "asymmetry": 0.0, "isotope": "137Ba", "quadrupole_coupling_size_MHz": 20.4, "highest_NQR_line_MHz": 10.2}, "Ba4": {"Vzz_1e21_V_per_m2": 2.21, "asymmetry": 0.0, "isotope": "137Ba", "quadrupole_coupling_size_MHz": 12.6, "highest_NQR_line_MHz": 6.31}, "In1": {"Vzz_1e21_V_per_m2": 4.03, "asymmetry": 0.0, "Vzz_axis": "along c", "isotope": "115In", "quadrupole_coupling_size_MHz": 75.3, "highest_NQR_line_MHz": 12.5}, "In2": {"Vzz_1e21_V_per_m2": -0.74, "asymmetry": 0.0, "Vzz_axis": "along c", "isotope": "115In", "quadrupole_coupling_size_MHz": 13.8, "highest_NQR_line_MHz": 2.29}, "In3": {"Vzz_1e21_V_per_m2": 7.37, "asymmetry": 0.42, "Vzz_axis": "at 43° to its shortest bond (to In)", "isotope": "115In", "quadrupole_coupling_size_MHz": 138, "highest_NQR_line_MHz": 22.6}, "In4": {"Vzz_1e21_V_per_m2": 7.34, "asymmetry": 0.28, "Vzz_axis": "at 67° to its shortest bond (to In)", "isotope": "115In", "quadrupole_coupling_size_MHz": 137, "highest_NQR_line_MHz": 22.7}}}, "structure": {"cell": {"a": 6.435, "c": 18.046}, "sites": [["Ba", "1a", 0, 0, 0], ["Ba", "2c", 0, 0, 0.3925], ["Ba", "2d", "1/3", "2/3", 0.1092], ["Ba", "2d", "1/3", "2/3", 0.3205], ["In", "2d", "1/3", "2/3", 0.6516], ["In", "2d", "1/3", "2/3", 0.9152], ["In", "3f", 0.5, 0, 0.5], ["In", "6i", 0.1591, 0.8409, 0.7875]], "relaxed_in": "r²SCAN", "starting_structure": "a guess, made by putting other elements into another crystal's structure, and relaxing or resizing it with learned potentials"}, "ground_state": {"method": "r²SCAN", "program": "dft", "energy_above_hull_meV_per_atom": 57, "magnetic_order": "none"}, "notes_on_the_results": {"notes": ["At In2, a coarser mesh of k-points changes the gradient by 13%.", "At In3, a coarser mesh of k-points changes the gradient by 6%.", "By Löwdin's projections, In1's p orbital along the axis of Vzz holds 0.61 electrons, and the two across it 0.70 each on average; In3's p orbital along the axis of Vzz holds 0.57 electrons, and the two across it 0.70 each on average; In4's p orbital along the axis of Vzz holds 0.60 electrons, and the two across it 0.73 each on average. These counts move charge from anions to cations, so they compare only between sites with like neighbours, and to about 0.03 electron. In our tests an imbalance of under 0.2 electron followed the gradient poorly.", "At Ba1, Ba2, Ba3 and Ba4, a coarser mesh of k-points may change the gradient by up to a quarter, or by 0.04 × 10²¹ V/m² where it is small."]}, "run_times": {"this_property": ["r²SCAN single point with electric field gradients, 2 runs (20 atoms): 20 s (144 k-points) and 39 s (400 k-points) on 16 vCPUs (Intel Xeon).", "r²SCAN single point (20 atoms, 144 k-points): 31 s on 16 vCPUs (Intel Xeon).", "Together these used 24 vCPU-minutes."]}}